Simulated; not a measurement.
{"formula": "Li5CrF8", "space_group": "Cmmm", "property": "refractive index and optical absorption", "method": {"name": "r²SCAN+U by independent particles, moved to HSE06's gap, without excitons, local fields, phonons or spin–orbit coupling", "program": "dft", "known_error": "We have no test on magnets, and in our tests on 54 other crystals with direct gaps over 1.2 eV, it missed the refractive index measured below the gap by 3% on average."}, "notes": ["In a magnet one shift for all transitions is crude, and those within an ion's own shell, which colour many such crystals, are missing.", "The onsets share the error of HSE06's gap. In our tests on 44 magnetic insulators of 3d metals, HSE06 missed the measured gap, mostly an edge of absorption, by 0.7 eV on average, and was usually too wide.", "Coordinates of k are in the reciprocal axes of the conventional cell.", "The remaining notes are on the crystal's structure and ground state.", "In our tests on five chlorides and bromides, the gap in r²SCAN with a U was up to 1.5 eV too narrow. We have tested no fluoride, whose gap may be several eV too narrow.", "r²SCAN+U can choose the wrong magnetic order, or give one to a crystal that really has none."], "caution": "Some of these results are doubtful; see the notes after them.", "structure": {"cell": {"a": 5.707, "b": 8.192, "c": 5.849}, "sites": [["Li", "2a", 0, 0, 0], ["Li", "8m", 0.25, 0.25, 0.2253], ["Cr", "2d", 0, 0, 0.5], ["F", "4i", 0, 0.2342, 0], ["F", "4j", 0, 0.2329, 0.5], ["F", "8o", 0.2258, 0, 0.2608]], "relaxed_in": "r²SCAN+U (U = 1 eV on Cr)", "starting_structure": "a calculated one from the Open Quantum Materials Database"}, "values": {"refractive_index_at_long_wavelengths": 1.43, "electronic_permittivity": 2.04, "refractive_index_at_589_nm": 1.44, "refractive_index_at_589_nm_by_polarisation": {"along a": 1.43, "along b": 1.43, "along c": 1.45}, "birefringence_at_long_wavelengths": 0.02, "birefringence_at_589_nm": 0.02, "abbe_number": 86, "onset_of_direct_absorption_at_1_per_μm_eV": 8.35, "onset_above_band_gap_eV": 2.3, "onset_of_direct_absorption_at_10_per_μm_eV": 8.54, "direct_absorption_at_589_nm_per_μm": 0, "efficiency_of_an_ideal_solar_cell_0.5_μm_thick_by_direct_absorption_percent": 0.0}, "ground_state": {"method": "r²SCAN+U", "program": "dft", "energy_above_hull_meV_per_atom": 41, "magnetic_order": "ferromagnetic", "kind_of_order_is_decided_in_this_method": false}, "notes_on_the_results": {"notes": ["Every transition is moved up by 1.77 eV, which makes the least direct gap 6.09 eV, as in HSE06. The band gap in HSE06 is 6.06 eV, and without phonons nothing is absorbed between the two.", "The transition across r²SCAN+U's least direct gap, at the zone-boundary point k = (0.5, 0.5, 0.5), is forbidden or nearly so: its Kane energy 2|p|²/m is under 0.01 eV. No transition at that point up to 3.0 eV higher has a mean Kane energy of 1 eV.", "Direct absorption that is under 1 per μm, but can still matter in a thick piece, begins at the least direct gap of 6.09 eV.", "Some polarisation reaches 1 per μm at 6.17 eV, but from 6.24 to 8.34 eV none does, and only at 8.37 eV do they all. By axis, it is first reached at 8.34 eV along a, 6.17 eV along b and 8.37 eV along c. In between, the strongest absorption falls back to 0.00 per μm, at 6.73 eV.", "Up to 13 eV, the mean ε₂, smoothed by 0.1 eV, has peaks of 2.3 at 9.5 eV, 1.6 at 10.1 eV, 1.9 at 10.9 eV and 0.84 at 12.2 eV.", "A weaker band lies below the main absorption, and the onset at 1 per μm may be either's.", "The remaining notes are on the crystal's structure and ground state.", "The magnetic order is undecided, since the lowest states are too close to rank with confidence.", "The gap depends on the order: in r²SCAN+U and on the same k-points, another state, with opposed spins and no net moment, has a gap that is 0.07 eV wider."]}, "run_times": {"this_property": ["HSE06 single point with band energies (14 atoms, 48 k-points, bands at 4 k-points, spin-polarised): 21 s on 16 vCPUs (Intel Xeon).", "r²SCAN+U single point with independent-particle optics (14 atoms, 360 k-points, 180-point k-mesh for the optics, 84 bands, k·p interpolation between the k-points, spin-polarised): 24 s on 16 vCPUs (Intel Xeon).", "r²SCAN+U single point with independent-particle optics (14 atoms, 360 k-points, 1 k-point for the optics, 27 empty bands, spin-polarised): 21 s on 16 vCPUs (Intel Xeon).", "Together these used 18 vCPU-minutes."]}}